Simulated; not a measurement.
{"formula": "TlCuCoCl5", "space_group": "P1", "property": "Bader charges", "method": {"name": "r²SCAN+U+rVV10 (U = 2.3 eV on Co), with Bader's analysis of the density", "program": "our DFT code", "known_error": "In our tests on over 100 crystals, our DFT code's and VASP's mean charges of an element differed by 0.01 e in the median, and by about 0.3 e at most, in perchlorates, where our DFT code's match a calculation with all the electrons."}, "notes": ["Sites are numbered by element in the order of the structure's list, and are given only where an element's atoms differ by 0.05 e or more.", "A Bader charge is not an oxidation state: in a salt it's usually smaller, and in an alloy it also counts how the atoms share the space.", "Our own script averages the atoms' charges, and gives any maximum of the density on a bond between two like atoms of a non-metal or metalloid to those atoms.", "The values leave out spin–orbit coupling.", "The remaining notes are on the crystal's structure and ground state.", "r²SCAN binds monovalent Cu in halides too weakly against divalent Cu and the metal, by 0.3 to 0.5 eV for each Cu atom in our tests against measurement. So it makes the real CuCl, CuBr and CuI unstable, and halides with less Cu too stable.", "r²SCAN+U+rVV10 can choose the wrong magnetic order, or give one to a crystal that really has none."], "caution": "The crystal's structure or ground state is in some doubt; see the notes after the results.", "structure": {"cell": {"a": 7.006, "b": 7.205, "c": 8.431, "alpha": 100.35, "beta": 101.55, "gamma": 104.3}, "sites": [["Tl", "1a", 0, 0, 0], ["Tl", "1a", 0.2939, 0.7318, 0.468], ["Cu", "1a", 0.6445, 0.3656, 0.7334], ["Cu", "1a", 0.6482, 0.3685, 0.231], ["Co", "1a", 0.345, 0.6598, 0.9662], ["Co", "1a", 0.9527, 0.0776, 0.5026], ["Cl", "1a", 0.0552, 0.61, 0.7698], ["Cl", "1a", 0.2445, 0.1289, 0.6979], ["Cl", "1a", 0.3476, 0.422, 0.1136], ["Cl", "1a", 0.4219, 0.9471, 0.1585], ["Cl", "1a", 0.5381, 0.391, 0.4668], ["Cl", "1a", 0.5836, 0.6608, 0.8177], ["Cl", "1a", 0.7092, 0.0702, 0.6476], ["Cl", "1a", 0.7709, 0.3508, 0.0007], ["Cl", "1a", 0.8766, 0.7903, 0.3089], ["Cl", "1a", 0.9501, 0.3117, 0.3522]], "relaxed_in": "r²SCAN+U+rVV10 (U = 2.3 eV on Co)", "starting_structure": "a calculated one from the Alexandria database"}, "values": {"mean_charges_e": {"Tl": 0.78, "Cu": 1.02, "Co": 1.23, "Cl": -0.61}, "charges_of_unlike_sites_e": {"Cl1": -0.66, "Cl2": -0.67, "Cl3": -0.58, "Cl4": -0.67, "Cl5": -0.52, "Cl6": -0.58, "Cl7": -0.59, "Cl8": -0.53, "Cl9": -0.67, "Cl10": -0.59}, "mean_basin_volumes_Å3": {"Tl": 30.2, "Cu": 11.2, "Co": 12.7, "Cl": 28.3}}, "ground_state": {"method": "r²SCAN+U+rVV10", "program": "our DFT code", "energy_above_hull_meV_per_atom": 49, "magnetic_order": "antiferromagnetic"}, "notes_on_the_results": {"notes": ["The remaining notes are on the crystal's structure and ground state.", "The crystal's relaxation began in space group C2/c with 16 atoms in the primitive cell, and didn't keep that symmetry.", "The crystal has moments on Cu, which has no U, and in our tests on such compounds the gap in r²SCAN+U+rVV10 was typically a third of HSE06's."]}, "run_times": {"this_property": ["Our DFT code, r²SCAN+U+rVV10 single point with Bader charges (32 atoms, 72 k-points, spin-polarised): 11 min on 16 vCPUs (Intel Xeon)."]}}